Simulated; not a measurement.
{"formula": "K3Ag2Zr4F23", "space_group": "P2_1/c", "property": "effective masses", "method": {"name": "r²SCAN without spin–orbit coupling or phonons, as the bare bands' conductivity masses, averaged over each edge's carriers at 300 K", "program": "The DFT code and BoltzTraP2 26.3.1"}, "notes": ["A carrier's mass is the harmonic mean over directions.", "The distance to the next band is the least at one k-point, among the states within 0.1 eV of the edge.", "A density-of-states mass is that of one band with both spins which would hold as many carriers.", "The moments are held in their order, which a real crystal may have lost at 300 K. Another order, even of nearly the same energy, can halve or double a heavy mass.", "Values are capped at 50 mₑ. A heavier mass is only rough, and the interpolation's noise can make it far too light.", "The remaining notes are on the crystal's structure and ground state.", "r²SCAN can choose the wrong magnetic order, or give one to a crystal that really has none."], "caution": "Some of these results are doubtful; see the notes after them.", "values": {"electron_mass_mₑ": "over 50", "electron_masses_by_direction_mₑ": {"along b": 38, "at 11° from the normal to the bc plane": 49, "at 11° from c": "over 50"}, "electron_density_of_states_mass_mₑ": 9.6, "effective_density_of_conduction_states_at_300_K_per_cm3": 7.5e+20, "conduction_bottom_at": "Γ", "distance_to_the_next_conduction_band_of_its_spin_eV": 0.0, "distance_to_the_conduction_bottom_of_the_other_spin_eV": 4.52, "hole_mass_mₑ": 47, "hole_masses_by_direction_mₑ": {"at 3° from [101]": 26, "along b": "over 50", "at 18° from [10−1]": "over 50"}, "hole_density_of_states_mass_mₑ": 13, "effective_density_of_valence_states_at_300_K_per_cm3": 1.1e+21, "valence_top_at": "Γ", "distance_to_the_next_valence_band_of_its_spin_eV": 0.0, "distance_to_the_valence_top_of_the_other_spin_eV": 0.04}, "structure": {"cell": {"a": 7.891, "b": 11.073, "c": 10.257, "beta": 96.68}, "sites": [["K", "2a", 0, 0, 0], ["K", "4e", 0.2783, 0.0253, 0.3689], ["Ag", "4e", 0.1884, 0.1567, 0.6916], ["Zr", "4e", 0.1618, 0.6955, 0.1629], ["Zr", "4e", 0.4705, 0.6848, 0.4552], ["F", "2b", 0.5, 0, 0], ["F", "4e", 0.0108, 0.2158, 0.496], ["F", "4e", 0.0224, 0.1436, 0.2296], ["F", "4e", 0.023, 0.6398, 0.7098], ["F", "4e", 0.1266, 0.5214, 0.0956], ["F", "4e", 0.2609, 0.6461, 0.5611], ["F", "4e", 0.3057, 0.5823, 0.3094], ["F", "4e", 0.3157, 0.7068, 0.8145], ["F", "4e", 0.3546, 0.1386, 0.1601], ["F", "4e", 0.355, 0.1919, 0.8845], ["F", "4e", 0.3906, 0.151, 0.5826], ["F", "4e", 0.3827, 0.6585, 0.0668]], "relaxed_in": "r²SCAN", "starting_structure": "a measured one from the Crystallography Open Database"}, "ground_state": {"method": "r²SCAN", "program": "dft", "energy_above_hull_meV_per_atom": 2, "magnetic_order": "ferromagnetic", "kind_of_order_is_decided_in_this_method": false}, "notes_on_the_results": {"notes": ["Electrons, whose edge lies at Γ: 38.4 mₑ along b, 49.4 at 11° from the normal to the bc plane and 140 at 11° from c, with a harmonic mean of 56. Their density-of-states mass, that of one band with both spins which would hold as many carriers as all their valleys do, is 9.63 mₑ. At the edge's own wavevector, the next band of its spin lies 0.04 eV higher. Among the states within 0.1 eV of the edge, that vertical distance falls to zero. The other spin's edge lies about 4.52 eV higher.", "Holes, whose edge lies at Γ: 25.5 mₑ at 3° from [101], 55 along b and 150 at 18° from [10−1], with a harmonic mean of 46.8. Their density-of-states mass, that of one band with both spins which would hold as many carriers as all their valleys do, is 12.7 mₑ. At the edge's own wavevector, the next band of its spin lies 0.03 eV lower. Among the states within 0.1 eV of the edge, that vertical distance falls to zero. The other spin's edge lies about 0.04 eV lower.", "The gap of these bands, 1.33 eV, is well under HSE06's, 3.15, so their edges may be other states than the real ones, or have other shapes.", "A check of the slopes at some points suggests that the interpolation makes the electrons about 13% too heavy.", "The remaining notes are on the crystal's structure and ground state.", "The magnetic order is undecided, since the lowest states are too close to rank with confidence.", "The gap depends on the order: in r²SCAN and on the same k-points, another state, with opposed spins and no net moment, has a gap that is 0.07 eV wider.", "Without a U, the gap in r²SCAN of a compound with moments on an open d shell can be several times too narrow."], "on_the_method": {"known_error": "We have no test on magnets or on bands as narrow as its electrons' and holes', whose masses depend strongly on the functional, and whose real carriers often hop as small polarons."}}, "run_times": {"this_property": ["r²SCAN single point with band energies, 8 runs (64 atoms, 54 k-points, spin-polarised): from 70 s (bands at 26 k-points) to 3.5 min (bands at 108 k-points) on 16 vCPUs, summing to 22 min.", "BoltzTraP2, band interpolation and Boltzmann transport (64 atoms, 16 bands, 38 irreducible k-points): 3 s on 4 vCPUs (AMD EPYC).", "Together these used 6.0 vCPU-hours."]}}